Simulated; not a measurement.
{"formula": "SrMnSeO6", "space_group": "P312", "property": "surface energy and band edges", "of": {"face": "(1 0 -1 1)", "terminations": ["2 O, with Se at 0.47 Å beneath it as cut", "2 O, with Mn at 0.49 Å beneath it as cut"]}, "method": {"name": "r²SCAN+U (U = 1.7 eV on Mn) on a slab", "program": "dft"}, "notes": ["The cut breaks 5.9 Sr–O (2.51 Å), 3.0 Mn–O (1.90 Å) and 3.0 Se–O (1.80 Å) bonds per nm², for the two new faces together.", "The slab's two sides differ, so its energy and stress are their means, and any pair of numbers is in the order of the terminations.", "With a U, the d or f electrons at a face may have several states, and no other was sought.", "The slab is bare and stoichiometric. A learned potential (PET-OMat) chose its cut.", "The remaining notes are on the crystal's structure and ground state.", "In our tests on oxides, the gap in r²SCAN with a U missed measured ones by 0.5 eV on average, and was about as often too wide as too narrow.", "r²SCAN+U can choose the wrong magnetic order, or give one to a crystal that really has none."], "caution": "Some of these results are doubtful; see the notes after them.", "values": {"mean_surface_energy_J_per_m2": null, "ionisation_energy_eV": null, "electron_affinity_eV": null}, "structure": {"cell": {"a": 4.91, "c": 5.411}, "sites": [["Sr", "1a", 0, 0, 0], ["Mn", "1d", "1/3", "2/3", 0.5], ["Se", "1f", "2/3", "1/3", 0.5], ["O", "6l", 0.3873, 0.0145, 0.6902]], "relaxed_in": "r²SCAN+U (U = 1.7 eV on Mn)", "starting_structure": "a calculated one, made by putting other elements into a structure from the Materials Project or the Crystallography Open Database and relaxing it with the learned potential PET-OMat", "slab": {"atoms": 108, "thickness_A": 20.1, "surface_cell": {"a": 7.31, "b": 9.82, "gamma": 70.4}}}, "ground_state": {"method": "r²SCAN+U", "program": "dft", "energy_above_hull_meV_per_atom": 81, "magnetic_order": "antiferromagnetic"}, "notes_on_the_results": {"notes": ["As cut, the slab has an electric field inside, from a polar cut or from charge that passes between its sides, and it wasn't relaxed. Another termination of this face needn't have one. Such a field tilts a slab's levels, and makes its energy depend on its thickness. So its figures are unreliable, and none is given as a value."], "on_the_method": {"known_error": "None applies, since it gives no value."}}, "run_times": {"this_property": ["The learned potential PET-OMat, first guess at the structure, which DFT may not use (18 atoms): 16 s on 4 vCPUs (Intel Xeon).", "The learned potential PET-OMat, screening and relaxations of candidate slabs, 5 runs: from 58 s (at most 96 atoms, 1 face) to 6.9 min (at most 96 atoms, 11 faces) on 16 vCPUs (AMD EPYC), summing to 16 min.", "r²SCAN+U single point, 19 runs (spin-polarised): from 11 s (18 atoms, 75 k-points) to 27 min (108 atoms, 48 k-points, cell with vacuum) on 16 vCPUs, summing to 1.8 h.", "r²SCAN+U single point, 2 runs (18 atoms, 60 k-points, spin-polarised): 41 to 54 s each on 4 vCPUs (AMD EPYC).", "r²SCAN+U relaxation in a fixed cell, 7 runs (spin-polarised, cell with vacuum): from 43 s (36 atoms, 8 k-points, 5 steps) to 13 min (90 atoms, 32 k-points, 8 steps) on 16 vCPUs, summing to 26 min.", "r²SCAN+U single point with band energies, 3 runs (spin-polarised, cell with vacuum): from 2.2 min (54 atoms, 15 k-points, bands at 29 k-points) to 17 min (90 atoms, 66 k-points, bands at 22 k-points) on 16 vCPUs (AMD EPYC), summing to 25 min.", "r²SCAN+U single point with band energies (18 atoms, 45 k-points, bands at 1 k-point, spin-polarised): 35 s on 4 vCPUs (Intel Xeon).", "HSE06 single point with band energies (18 atoms, 45 k-points, bands at 3 k-points, spin-polarised): 72 s on 16 vCPUs (AMD EPYC).", "HSE06 single point, 3 runs (spin-polarised, cell with vacuum): from 1.7 min (36 atoms, 6 k-points) to 6.0 min (54 atoms, 10 k-points) on 16 vCPUs (AMD EPYC), summing to 11 min.", "Together these used 49 vCPU-hours.", "These runs were for 5 cuts of its faces together."]}}